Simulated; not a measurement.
{"formula": "Ca2FeIr3Si4", "space_group": "P-4m2", "property": "orbital make-up of the electronic states", "method": {"name": "r²SCAN, with Löwdin's projections of the states", "program": "our DFT code", "known_error": "In our tests on 61 crystals, our DFT code and VASP agreed within 0.05 eV on a centre and 1 point on a share nine times in ten, but another choice of orbitals often changes a share by 10 to 60% of itself, and typically moves a centre by 0.1 eV, or by 0.3 for an early metal's d and 0.7 for a metal's p."}, "notes": ["Our DFT code projects the states on free atoms' orbitals, made orthogonal by Löwdin's method, and our own script averages over energy, so counts and shares are approximate.", "A shell's centre is the mean energy of the middle 80% of its filled states, over all its element's atoms, and its marks are the means around their 10% and 90% points. Its count includes its share of the bonds, so a formally empty shell has one too.", "Energies are from the Fermi level, and states are counted down to −12 eV, or −17 for Si 3p. A shell may have gaps between its marks, so its centre is a mean and needn't be a level. Weight in a distant band can pull a mark far out, and the centre too.", "Densities of states are of both spins, and are converged to about 5%, except beside narrow peaks and in dips. Those at the Fermi level are averaged over about 0.1 eV, so beside a steep edge they take in its tail.", "The rest of the states lies in shells that aren't named, such as most elements' outer s, or in no orbital, as between the atoms. Most metals' empty p shells aren't projected on, so their neighbours' counts and shares take in part of that weight.", "The empty d shell of Ca is projected on for the shares, and not for the counts.", "The d shell of Ca is wide enough to take in part of the neighbours' states, so its weight at the Fermi level can be too high.", "These states are calculated without spin–orbit coupling, which would split Ir 5d.", "The remaining notes are on the crystal's structure and ground state.", "r²SCAN puts the magnetic metals Cr, Fe and Co too low in energy beside many of their compounds, so one that has been made can seem unstable, most of all where that element is among its competing phases.", "r²SCAN can give a metal moments that are too large, or that the real one lacks, and can choose the wrong order."], "caution": "The crystal's structure or ground state is in some doubt; see the notes after the results.", "values": {"filled_shells": {"Fe 3d": {"electrons_per_atom": 6.9, "centre_eV": -2.22, "lower_mark_eV": -4.3, "upper_mark_eV": -0.5}, "Ir 5d": {"electrons_per_atom": 8.3, "centre_eV": -3.47, "lower_mark_eV": -5.8, "upper_mark_eV": -1.5}, "Si 3p": {"electrons_per_atom": 3.0, "centre_eV": -4.07, "lower_mark_eV": -7.0, "upper_mark_eV": -0.9}}, "states_at_the_fermi_level_per_eV_per_atom": 0.53, "mean_states_per_eV_per_atom_in_ranges_from_the_fermi_level": {"−1.5 to 0 eV": 0.52, "−0.3 to 0 eV": 0.53, "0 to 0.3 eV": 0.54, "0 to 1.5 eV": 0.49}, "shares_at_the_fermi_level_percent": {"Si 3p": 26, "Ir 5d": 26, "Fe 3d": 23, "Ca 3d": 13, "the rest": 12}, "states_at_the_fermi_level_per_eV_per_atom_of_its_element": {"Ca 3d": 0.34, "Fe 3d": 1.22, "Ir 5d": 0.45, "Si 3p": 0.35}}, "structure": {"cell": {"a": 4.076, "c": 9.97}, "sites": [["Ca", "2g", 0, 0.5, 0.2486], ["Fe", "1a", 0, 0, 0], ["Ir", "1b", 0.5, 0.5, 0], ["Ir", "2g", 0, 0.5, 0.6285], ["Si", "1c", 0.5, 0.5, 0.5], ["Si", "1d", 0, 0, 0.5], ["Si", "2g", 0, 0.5, 0.8756]], "relaxed_in": "r²SCAN", "starting_structure": "a calculated one from the Alexandria database"}, "ground_state": {"method": "r²SCAN", "program": "our DFT code", "energy_above_hull_meV_per_atom": 81, "magnetic_order": "antiferromagnetic"}, "notes_on_the_results": {"notes": ["Within 1.5 eV of the Fermi level the density of states, per eV and atom and averaged over about 0.1 eV, is highest (0.69) at −0.80 eV. Within 1.5 eV of the Fermi level it is lowest (0.36) at +0.80 eV.", "The remaining notes are on the crystal's structure and ground state.", "In its magnetic order, a distortion strains the crystal by up to 0.6% and shifts atoms by up to 0.02 Å, which is averaged out in the structure that is given."]}, "run_times": {"this_property": ["Our DFT code, r²SCAN single point with density of states, 2 runs (20 atoms, 180 k-points, 896-point k-mesh for the density of states, spin-polarised): 4.6 to 6.4 min each on 16 vCPUs (AMD EPYC).", "Of these, the runs added for the analysis of the shells (methods run: r²SCAN) used 74 vCPU-minutes.", "Of these, the runs added for the analysis of the Fermi level (methods run: r²SCAN) used 1.7 vCPU-hours.", "A calculation may also rest on runs that weren't added for it."]}}